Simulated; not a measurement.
{"formula": "SrZn11", "space_group": "I4_1/amd", "property": "surface energy and work function", "of": {"face": "(1 0 1)", "terminations": ["2 Zn, with Zn at 0.34 Å beneath it as cut", "Sr, with 2 Zn at 0.57 Å beneath it as cut"]}, "method": {"name": "r²SCAN on a slab", "program": "dft", "known_error": "In our r²SCAN tests, work functions were 0.2 eV too low on average and up to 0.7 (37 faces of 16 crystals), and five elements' mean surface energies within 21% of measurement; compounds' are untested."}, "notes": ["The surface stress is rough: in our test on one face of a metal, it went from 0.8 to 1.9 N/m with the mesh and the thickness.", "The cut breaks 31.5 Zn–Zn (2.57 to 2.91 Å) and 25.5 Sr–Zn (3.29 to 3.68 Å) bonds per nm², for the two new faces together.", "The slab's two sides differ, so its energy and stress are their means, and any pair of numbers is in the order of the terminations.", "The slab is bare and stoichiometric. A learned potential (PET-OMat) chose its cut and starting positions, from which r²SCAN relaxed it, with its middle held. A reconstruction may have been missed, and no other thickness was tried."], "values": {"mean_surface_energy_J_per_m2": 1.13, "work_function_eV": [3.98, 3.2], "mean_tensile_surface_stress_averaged_over_directions_N_per_m": 1.1, "outer_atoms_move_out_from_slab_middle_A": [{"Zn": -0.15}, {"Sr": 0.0}]}, "structure": {"origin_choice": 2, "cell": {"a": 10.594, "c": 6.801}, "sites": [["Sr", "4a", 0, 0.75, 0.125], ["Zn", "4b", 0, 0.25, 0.375], ["Zn", "8d", 0, 0, 0.5], ["Zn", "32i", 0.1231, 0.0431, 0.1817]], "relaxed_in": "r²SCAN", "starting_structure": "a measured one from the Crystallography Open Database", "slab": {"atoms": 48, "thickness_A": 11.4, "surface_cell": {"a": 8.23, "b": 8.23, "gamma": 80.2}}}, "ground_state": {"method": "r²SCAN", "program": "dft", "energy_above_hull_meV_per_atom": 16, "magnetic_order": "none"}, "notes_on_the_results": {"notes": ["Another cut of this face gives 1.15 J/m², as the mean of its two sides.", "Another cut of this face gives 1.16 J/m²."]}, "run_times": {"this_property": ["The learned potential PET-OMat, first guess at the structure, which DFT may not use (24 atoms): 10 s on 4 vCPUs (Intel Xeon).", "The learned potential PET-OMat, screening and relaxations of candidate slabs, 4 runs: from 1.9 min (at most 112 atoms, 1 face) to 4.5 min (at most 112 atoms, 9 faces) on 16 vCPUs (AMD EPYC), summing to 12 min.", "r²SCAN relaxation in a fixed cell, 7 runs (cell with vacuum): from 63 s (48 atoms, 30 k-points, 4 steps) to 9.4 min (120 atoms, 12 k-points, 7 steps) on 16 vCPUs (AMD EPYC), summing to 25 min.", "r²SCAN single point, 12 runs: from 58 s (24 atoms, 588 k-points) to 5.9 min (120 atoms, 24 k-points, cell with vacuum) on 16 vCPUs (AMD EPYC), summing to 34 min.", "Together these used 19 vCPU-hours.", "These runs were for 7 cuts of its faces together."]}}